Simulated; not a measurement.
{"formula": "La2MgTiO6", "space_group": "P2_1/c", "property": "the electronic and static permittivities, Born charges and optical vibrations at Γ", "method": {"name": "the dielectric response, starting from the crystal as relaxed in PBE", "program": "our DFT code", "run_in": "PBE", "as_run": ["Our DFT code calculated the response to a field and the vibrations at Γ by perturbation theory in PBE, for the relaxed crystal."], "by_quantity": ["birefringence: PBE, of the electrons alone, at long wavelengths; in size", "refractive index: PBE, of the electrons alone, at long wavelengths"], "in_general": "Perturbation theory gives the electronic permittivity and, except in most magnets, the Born charges. Where it can't take the ground state's functional, another stands in. Harmonic vibrations give the ions' part. Against measurements, r²SCAN's electronic permittivity was typically 5% off (HSE06's 2%), at worst 31% high or 66% low, and the top frequency 3%. Across 120 crystals, r²SCAN's static permittivity was typically 4% off below 20, and 21% above. Our DFT code gives the electrons' response and force constants. A repeat uses VASP. Our own scripts take slopes where runs give only forces or Berry phases, impose symmetry and sum rules, find the modes, and apply Gonze and Lee's formulas."}, "notes": ["Our DFT code calculated the response to a field and the vibrations at Γ by perturbation theory in PBE, for the relaxed crystal."], "structure": {"cell": {"a": 5.582, "b": 5.655, "c": 9.683, "beta": 125.11}, "sites": [["La", "4e", 0.2576, 0.0389, 0.7494], ["Mg", "2a", 0, 0, 0], ["Ti", "2d", 0.5, 0, 0.5], ["O", "4e", 0.1753, 0.022, 0.2577], ["O", "4e", 0.2618, 0.7033, 0.0425], ["O", "4e", 0.3423, 0.2178, 0.0451]], "relaxed_in": "PBE", "starting_structure": "a measured one from the Crystallography Open Database"}, "values": {"electronic_permittivity": 5.18, "static_permittivity": 36.4, "refractive_index": 2.277, "birefringence": 0.035, "lowest_optical_vibration_at_Γ_in_cm⁻¹": 83, "highest_vibration_at_Γ_without_the_longitudinal_shift_in_cm⁻¹": 669, "highest_vibration_at_Γ_with_the_longitudinal_shift_in_cm⁻¹": 669}, "notes_on_the_results": {"notes": ["Electronic permittivity ε∞, with the ions held: 5.17 along b, and from 5.11 to 5.27 in the plane of a and c, with a mean of 5.18. Well below the gap and above the vibrations, the mean gives a refractive index of 2.277, and the birefringence is 0.035.", "Born charges in e, as means over directions: La +4.28, Mg +2.47, Ti +5.12, O1 −2.70 (principal values −3.47, −2.63 and −2.01), O2 −2.67 (principal values −3.36, −2.36 and −2.28), O3 −2.70 (principal values −3.59, −2.37 and −2.12).", "Static permittivity, with the ions free and the cell held: 36.6 along b, and from 35.1 to 37.4 in the plane of a and c, with a mean of 36.4. Of the 31.2 that the ions add to the mean, 6.87 comes from the vibration at 155 cm⁻¹ (kinetic energy 50% O, 35% La and 11% Ti), 6.56 from that at 147 cm⁻¹ (59% O and 29% La) and 6.31 from that at 159 cm⁻¹ (53% O, 32% La and 11% Ti). The lowest vibration that adds 0.1 or more is at 92 cm⁻¹ (87% La), and adds 0.60. The polar vibrations' mean frequency, weighted by what each adds and taken over inverse squares, is 173 cm⁻¹.", "Optical vibrations at Γ, without the longitudinal shift, run from 83 to 669 cm⁻¹, and number 57. The lowest one's kinetic energy is 93% La, and the highest one's 100% O. With the field that a long polar wave brings, the polar vibrations reach 642 cm⁻¹ at most, so the highest frequency is still the 669 of one that isn't polar."]}, "run_times": {"this_calculation": ["Our DFT code, PBE DFPT Γ-point phonons, permittivity and Born charges with their ground state (20 atoms, 36 k-points, 144-point k-mesh for the field's response in a reduced basis): 2.6 min on 16 vCPUs (AMD EPYC)."]}}